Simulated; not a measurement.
{"material": "amorphous SiO₂/largely crystalline HfO₂ with an oxide layer of 75% Pm and 25% W", "family": "dipole layers between amorphous silica and largely crystalline hafnia", "design": {"dopant": "W", "codopant": "Pm", "share": 75}, "added_cations_1e14_per_cm2": {"Pm": 5.44, "W": 1.81}, "method": "Learned potentials made this structure. NEP89 quenched the two films, and PET-MAD relaxed them, and then, with every mass set to 25 u, melted the middle of the stack at 5000 K, held it at 3200 K for 4.5 ps, cooled it to 1400 K in 9 ps and then to 100 K, and relaxed it. r²SCAN in our DFT code at 500 eV (PAW, Γ point, dipole correction) then relaxed it for up to 12 steps, towards 0.12 eV/Å. Atoms tagged 0 stayed where the potentials put them, and those tagged 2 moved as one body. The undoped stacks' and crystalline oxides' values were calculated beforehand in our DFT code, with the same PAW files. A threshold shift is the vacuum step of a blank, which is the same stack with a layer of HfO₂, less this stack's. The learned potential is poor for open 4f shells, so it melted La in place of Pm, and only the DFT relaxation tells the two apart. There Pm is trivalent, with its 4f electrons held in the core, so their levels are left out of the gap.", "check_against_measurements": "This method missed its check: for six elements, differences between mean shifts were 0.32 V off, where 0.25 was allowed and predicting no change gives 0.44. That supports a large change's direction, and not its size. The other quantities are unchecked. No measured shift was compared for Pm. No measured shift was compared for W.", "limits": "There is no silicon channel, gate metal or fixed charge, and the layer was put at the interface by hand. The potentials have no explicit long-range electrostatics. PET-MAD's energies favour large dipoles more than r²SCAN's do, so it probably exaggerates differences between layers. The slab's free faces can set its gap. The melt's height is fixed by an assumed volume for each oxide, which the added thickness mostly repeats.", "note": "This is one small glass. Its step scatters from glass to glass by 0.6 to 1.2 V, depending on the layer, so only the mean of many is a prediction. A state's shares are as our DFT code divides it among the atoms, and another division would give other shares.", "caution": "Some of these results are doubtful; see the notes after them.", "zero_of_the_shifts": "The blank only adds HfO₂ to HfO₂, which should shift nothing, yet its vacuum step lies 0.26 ± 0.05 V from that of the stack with no layer, for an unknown cause. So the zero of these shifts is unsure by about that much, and those from the blank were mostly more negative than the measured ones.", "threshold_shift_of_all_cells_V": {"mean": -0.418, "standard_error": 0.075, "cells": 128, "mean_from_the_stack_with_no_layer": -0.153}, "r2SCAN": {"vacuum_step_hafnia_less_silica_eV": -0.548, "slab_gap_eV": 2.833, "highest_filled_state_shares": {"O": 0.95, "Si": 0.0, "Hf": 0.05, "Pm": 0.0, "W": 0.0}, "lowest_empty_state_shares": {"O": 0.4, "Si": 0.01, "Hf": 0.01, "Pm": 0.04, "W": 0.54}, "threshold_shift_V": -1.396, "largest_force_left_eV_per_angstrom": 0.175, "dopants": {"Pm": {"effective_coordination_number": 5.79, "oxygen_bond_angstrom": 2.371, "share_of_its_oxygens_on_Si": 0.37, "share_of_its_oxygens_on_Hf": 0.44}, "W": {"effective_coordination_number": 4.65, "oxygen_bond_angstrom": 1.829, "share_of_its_oxygens_on_Si": 0.1, "share_of_its_oxygens_on_Hf": 0.3}}, "Si_O_Si_bridges": 42, "oxygens_on_one_Si": 12, "O_O_bonds": 0}, "structure_from_the_learned_potentials": {"cell_angstrom": [10.5, 10.5, 30.0], "elements": "O O O O O Si Si O Si Si Si Si O O O O O O Si O O O Si O Si Si O Si Si O O O O O O Si O O O O Si O O O O Si Si Si O O O Si Si Si O O O O O O O Si O O O Si O O Si Si O O Hf Hf O Hf Hf O Hf O O O O O Hf O O O O Hf O O Hf Hf Hf Hf Hf O Hf O O Hf Hf O O O O O O O O Hf O O Hf O Hf O O O O O Hf O O Hf O O O O O Hf O O O O Hf O Hf O O O Hf O O O O O O Pm O Pm Pm O Pm W O O O O O O Pm W Pm O O", "tags": "11100010101011010011110001001100010111001110101101010011110111000111000021212112221112111112212111112221211122222222222121111112212221112112122211111111111111111111111", "positions_angstrom": [[7.172, 0.792, 9.595], [1.636, 7.308, 10.429], [0.096, 0.336, 12.31], [3.056, 2.138, 5.48], [9.836, 2.84, 7.773], [6.588, 8.017, 8.73], [10.045, 6.902, 12.808], [6.633, 6.939, 7.526], [3.198, 7.357, 10.075], [5.746, 5.693, 7.038], [5.256, 4.303, 13.03], [9.728, 3.36, 6.219], [8.928, 9.852, 10.754], [3.695, 8.777, 10.783], [7.892, 8.933, 8.575], [2.384, 0.378, 11.153], [4.562, 0.267, 6.648], [6.863, 2.815, 7.713], [5.548, 6.85, 11.573], [1.463, 2.573, 12.304], [4.148, 1.777, 15.231], [6.39, 7.388, 10.24], [1.737, 2.535, 6.314], [1.404, 1.349, 7.39], [3.181, 6.99, 6.893], [0.761, 5.93, 10.324], [0.522, 5.616, 8.722], [4.098, 9.515, 7.514], [9.206, 9.924, 12.357], [4.072, 6.353, 10.967], [2.936, 9.624, 8.666], [5.341, 8.984, 8.403], [10.031, 4.957, 6.344], [8.211, 0.213, 13.33], [1.696, 6.51, 6.492], [1.044, 1.275, 11.414], [1.667, 4.775, 11.051], [2.066, 4.723, 13.792], [3.284, 7.019, 8.528], [5.412, 4.876, 8.399], [3.378, 10.215, 10.087], [0.494, 1.682, 9.929], [6.086, 5.42, 12.171], [1.871, 3.975, 7.082], [6.275, 3.214, 13.618], [6.883, 3.196, 6.118], [3.046, 5.348, 14.989], [0.687, 2.562, 17.464], [3.531, 8.483, 6.391], [3.01, 4.636, 16.418], [0.426, 2.668, 5.358], [2.3, 3.991, 12.335], [5.512, 3.273, 8.513], [0.095, 1.511, 8.346], [9.985, 6.27, 11.243], [9.405, 5.731, 13.725], [9.355, 6.821, 20.496], [1.041, 7.35, 13.257], [6.562, 4.777, 5.989], [4.55, 0.685, 9.656], [9.35, 9.982, 17.174], [8.381, 10.266, 9.315], [9.449, 0.382, 8.248], [4.343, 6.039, 6.313], [8.344, 2.953, 5.511], [5.861, 1.296, 10.378], [5.698, 2.881, 10.057], [3.909, 3.74, 12.243], [0.892, 5.282, 7.184], [4.426, 1.811, 6.271], [4.299, 2.592, 7.694], [5.72, 2.302, 5.423], [7.52, 1.686, 24.212], [0.439, 2.816, 20.505], [2.268, 0.542, 24.631], [0.551, 7.792, 20.499], [4.02, 1.692, 24.211], [2.358, 9.33, 20.917], [9.341, 10.48, 19.351], [2.264, 5.796, 24.639], [0.517, 2.945, 22.633], [9.268, 8.235, 24.581], [5.833, 6.819, 20.758], [2.974, 6.98, 15.217], [4.025, 2.664, 20.487], [5.772, 0.542, 24.635], [5.87, 1.616, 20.627], [3.974, 6.607, 18.935], [2.183, 1.566, 20.598], [7.566, 2.866, 20.411], [0.414, 1.391, 18.657], [0.515, 5.471, 22.824], [4.015, 6.946, 24.209], [2.372, 0.035, 19.259], [9.268, 9.603, 23.102], [5.708, 5.362, 19.328], [7.671, 7.837, 20.542], [5.753, 4.106, 21.008], [7.658, 0.482, 16.899], [6.873, 7.826, 16.023], [9.265, 5.794, 24.642], [0.517, 1.688, 24.212], [5.769, 9.607, 23.106], [7.645, 1.3, 18.681], [5.767, 5.798, 24.638], [4.069, 4.033, 18.975], [7.571, 9.352, 19.2], [2.207, 4.104, 20.891], [7.52, 0.22, 22.814], [5.767, 2.984, 24.586], [9.268, 2.98, 24.594], [2.267, 9.609, 23.103], [2.264, 8.237, 24.575], [0.516, 8.197, 22.622], [7.518, 6.943, 24.211], [0.516, 0.224, 22.816], [9.267, 4.353, 23.12], [7.527, 2.943, 22.633], [5.764, 8.238, 24.581], [2.448, 9.84, 17.128], [4.018, 8.198, 22.623], [7.321, 6.688, 18.701], [2.344, 5.351, 19.179], [2.273, 6.708, 20.796], [6.996, 3.9, 18.778], [5.764, 0.038, 19.348], [0.568, 9.312, 19.064], [7.522, 8.192, 22.625], [4.016, 5.47, 22.826], [1.074, 6.802, 18.544], [4.021, 0.224, 22.819], [5.767, 4.358, 23.116], [2.269, 2.983, 24.586], [5.675, 9.355, 20.997], [9.29, 4.004, 20.925], [9.278, 1.537, 20.625], [0.516, 6.945, 24.208], [5.586, 5.794, 17.193], [4.031, 7.899, 20.589], [9.266, 0.537, 24.632], [9.347, 9.304, 21.003], [7.519, 5.47, 22.825], [2.264, 4.356, 23.115], [4.019, 2.946, 22.629], [5.704, 0.878, 11.878], [4.094, 9.209, 19.014], [5.888, 10.205, 17.218], [9.28, 6.644, 16.779], [10.064, 2.879, 16.39], [0.447, 8.224, 16.85], [4.105, 9.694, 15.071], [8.842, 3.683, 14.525], [6.052, 0.662, 13.959], [0.993, 3.758, 18.592], [5.3, 3.595, 16.447], [7.509, 6.402, 16.852], [4.585, 5.011, 14.401], [5.243, 7.887, 12.757], [9.272, 8.366, 12.832], [2.001, 1.899, 16.731], [4.049, 1.231, 18.935], [7.279, 1.93, 15.683], [4.545, 8.052, 16.862], [2.884, 0.545, 15.708], [2.965, 8.456, 13.243], [7.447, 4.853, 15.867], [1.749, 0.152, 14.458]]}, "structure_after_r2SCAN": {"cell_angstrom": [10.5, 10.5, 30.0], "elements": "O O O O O Si Si O Si Si Si Si O O O O O O Si O O O Si O Si Si O Si Si O O O O O O Si O O O O Si O O O O Si Si Si O O O Si Si Si O O O O O O O Si O O O Si O O Si Si O O Hf Hf O Hf Hf O Hf O O O O O Hf O O O O Hf O O Hf Hf Hf Hf Hf O Hf O O Hf Hf O O O O O O O O Hf O O Hf O Hf O O O O O Hf O O Hf O O O O O Hf O O O O Hf O Hf O O O Hf O O O O O O Pm O Pm Pm O Pm W O O O O O O Pm W Pm O O", "tags": "11100010101011010011110001001100010111001110101101010011110111000111000021212112221112111112212111112221211122222222222121111112212221112112122211111111111111111111111", "positions_angstrom": [[7.174, 0.819, 9.448], [1.702, 7.326, 10.46], [0.085, 0.36, 12.262], [3.056, 2.138, 5.48], [9.836, 2.84, 7.773], [6.588, 8.017, 8.73], [10.215, 6.788, 12.836], [6.633, 6.939, 7.526], [3.251, 7.402, 10.062], [5.746, 5.693, 7.038], [5.396, 4.042, 12.737], [9.728, 3.36, 6.219], [8.788, 9.927, 10.84], [3.76, 8.824, 10.773], [7.892, 8.933, 8.575], [2.396, 0.453, 11.052], [4.562, 0.267, 6.648], [6.863, 2.815, 7.713], [5.651, 6.723, 11.512], [1.419, 2.604, 12.27], [4.587, 1.632, 14.944], [6.428, 7.336, 10.196], [1.737, 2.535, 6.314], [1.404, 1.349, 7.39], [3.181, 6.99, 6.893], [0.865, 5.916, 10.293], [0.522, 5.616, 8.722], [4.098, 9.515, 7.514], [9.306, 9.81, 12.388], [4.088, 6.401, 10.997], [2.936, 9.624, 8.666], [5.341, 8.984, 8.403], [10.031, 4.957, 6.344], [8.477, -0.059, 13.64], [1.696, 6.51, 6.492], [1.055, 1.284, 11.376], [1.812, 4.74, 10.922], [2.303, 4.72, 13.629], [3.284, 7.019, 8.528], [5.412, 4.876, 8.399], [3.412, 10.257, 10.056], [0.456, 1.717, 9.925], [6.144, 5.23, 11.906], [1.871, 3.975, 7.082], [6.465, 2.927, 13.132], [6.883, 3.196, 6.118], [3.375, 5.205, 14.799], [0.994, 2.259, 16.856], [3.531, 8.483, 6.391], [3.193, 4.604, 16.25], [0.426, 2.668, 5.358], [2.41, 3.932, 12.204], [5.512, 3.273, 8.513], [0.095, 1.511, 8.346], [10.138, 6.228, 11.25], [9.612, 5.501, 13.576], [9.949, 6.465, 19.843], [1.11, 7.335, 13.516], [6.562, 4.777, 5.989], [4.533, 0.735, 9.535], [9.998, 9.654, 16.468], [8.375, 10.27, 9.316], [9.449, 0.382, 8.248], [4.343, 6.039, 6.313], [8.344, 2.953, 5.511], [5.876, 1.235, 10.292], [5.728, 2.844, 10.051], [3.976, 3.541, 12.03], [0.892, 5.282, 7.184], [4.426, 1.811, 6.271], [4.299, 2.592, 7.694], [5.72, 2.302, 5.423], [8.118, 1.339, 23.5], [0.998, 2.48, 19.824], [2.866, 0.196, 23.919], [1.147, 7.43, 19.796], [4.618, 1.346, 23.499], [2.994, 8.997, 20.222], [9.897, 10.118, 18.636], [2.863, 5.449, 23.927], [1.115, 2.599, 21.92], [9.866, 7.889, 23.868], [6.416, 6.517, 20.096], [3.422, 6.851, 14.946], [4.605, 2.332, 19.768], [6.37, 0.195, 23.922], [6.47, 1.281, 19.866], [4.558, 6.279, 18.264], [2.766, 1.228, 19.924], [8.149, 2.51, 19.669], [0.985, 1.049, 18.0], [1.113, 5.124, 22.112], [4.613, 6.599, 23.497], [2.936, -0.286, 18.618], [9.866, 9.257, 22.39], [6.267, 5.071, 18.687], [8.279, 7.494, 19.861], [6.345, 3.77, 20.307], [8.404, 0.27, 16.029], [7.473, 7.528, 15.396], [9.863, 5.447, 23.93], [1.115, 1.342, 23.5], [6.367, 9.26, 22.394], [8.273, 0.926, 17.939], [6.365, 5.451, 23.926], [4.694, 3.676, 18.248], [8.143, 8.962, 18.474], [2.806, 3.749, 20.129], [8.118, -0.126, 22.102], [6.365, 2.637, 23.874], [9.866, 2.634, 23.882], [2.865, 9.263, 22.39], [2.862, 7.89, 23.863], [1.115, 7.85, 21.91], [8.116, 6.596, 23.499], [1.115, -0.123, 22.104], [9.865, 4.006, 22.407], [8.125, 2.597, 21.921], [6.362, 7.892, 23.869], [2.779, 9.737, 16.507], [4.616, 7.851, 21.91], [7.945, 6.288, 18.077], [2.892, 5.014, 18.364], [2.869, 6.383, 20.091], [7.477, 3.528, 18.033], [6.403, -0.277, 18.567], [1.156, 8.989, 18.415], [8.12, 7.846, 21.912], [4.614, 5.123, 22.114], [1.63, 6.506, 17.875], [4.619, -0.123, 22.106], [6.366, 4.011, 22.404], [2.867, 2.637, 23.874], [6.237, 9.073, 20.252], [9.856, 3.657, 20.225], [9.844, 1.186, 19.922], [1.114, 6.598, 23.496], [6.139, 5.59, 16.554], [4.611, 7.586, 19.863], [9.864, 0.19, 23.92], [9.905, 8.956, 20.3], [8.117, 5.123, 22.113], [2.863, 4.01, 22.403], [4.617, 2.599, 21.917], [5.755, 0.532, 11.684], [4.711, 8.879, 18.199], [6.636, 9.95, 16.36], [9.87, 6.386, 16.192], [10.216, 2.351, 15.884], [1.032, 7.896, 16.196], [4.5, 9.539, 14.594], [9.164, 3.315, 14.058], [6.238, 0.524, 13.762], [1.324, 3.471, 17.922], [5.952, 3.332, 16.051], [8.117, 6.114, 16.231], [4.836, 4.674, 14.189], [5.461, 7.699, 12.751], [9.42, 8.236, 12.704], [2.257, 1.821, 15.92], [4.617, 0.901, 18.209], [7.578, 1.89, 15.205], [5.268, 7.797, 16.194], [3.23, 0.415, 15.168], [3.223, 8.261, 13.09], [7.946, 4.507, 15.371], [2.242, -0.038, 13.791]]}, "notes_on_the_results": {"known_limit": "Where our DFT code holds a lanthanide's 4f shell in the core, it uses pslibrary's PAW files with an added f projector. That projector was set by agreement with VASP, so a repeat in VASP isn't wholly independent. "}, "run_times": ["melt and quench of 2 cells with the learned potential PET-MAD, 64 runs (167 atoms): 3,200 to 5,192 s each on 4 vCPUs (AMD EPYC, Intel Xeon).", "r²SCAN relaxation in our DFT code, 128 runs (167 atoms): 168 to 844 s each on 16 vCPUs (AMD EPYC, Intel Xeon).", "HSE06 single point in our DFT code, 4 runs (167 atoms): 476 to 1,114 s each on 16 vCPUs (AMD EPYC, Intel Xeon)."]}